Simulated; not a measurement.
{"formula": "BiAlCrO6", "space_group": "P4_2nm", "property": "relaxed structure and formation energy", "method": {"name": "r²SCAN", "program": "dft", "known_error": "On oxides and halides in our tests, it missed measured formation enthalpies by 0.07 eV per atom and volumes by 1% on average. Its competing phases and elements may have used any of our builds. Put on one zero, their energies agreed within 0.13 meV per atom in nine of ten, but about one magnetic run in fifty ended in another state."}, "notes": ["A learned potential took the relaxation's first steps, and DFT finished it. No distortion of lower symmetry was looked for, except any that an order of spins or orbitals brings, so the crystal may be unstable against one.", "The values with spin–orbit coupling rest on a further run, with no atom moved and the spins started along c. All the others leave it out. In our tests on four compounds of Pb, formation energies lay 0.12 eV per atom below measured enthalpies on average without the coupling, and 0.03 below with it.", "The hull is built from a list of measured and predicted phases of these elements, in the same method. Most of those were relaxed by a learned potential and then loosely by DFT, which in a few left the potential's cell as it was.", "In our tests the cohesive energies of 22 transition metals missed by 0.4 eV per atom on average, and a compound carries its elements' errors in proportion.", "Without spin–orbit coupling, which lowers free atoms of Tl, Pb, Bi and Po, the cohesive energy is too high.", "A label such as O1 counts that element's sites, in the structure's order.", "Our list of phases has no other structure of this formula, so none was compared.", "Its gap is called direct or indirect in the zone of the magnetic cell, which is twice as large as the crystal's primitive cell and folds its bands.", "r²SCAN can choose the wrong magnetic order, or give one to a crystal that really has none."], "caution": "Some of these results are doubtful; see the notes after them.", "values": {"formation_energy_eV_per_atom": -1.945, "energy_above_hull_meV_per_atom": 158, "cohesive_energy_eV_per_atom": 4.88, "band_gap_eV": 0.62, "gap_is_direct": false, "least_direct_gap_eV": 0.71, "density_g_per_cm3": 6.71, "volume_Å3_per_atom": 10.56, "magnetic_order": "antiferromagnetic", "kind_of_order_is_decided_in_this_method": true, "net_moment_μB_per_formula_unit": 0.0, "formation_energy_with_spin_orbit_eV_per_atom": -1.892, "band_gap_with_spin_orbit_eV": 0.61, "dimensions_of_bonding": 3, "is_polar": true, "nearest_neighbours_Å": {"Al–O": 1.89, "Cr–O": 1.9, "Bi–O": 2.07}, "neighbours": {"Bi": "6 O (2 at 2.07, 2 at 2.10 and 2 at 2.11 Å) [BiO₆ octahedron, angles 78 to 102°]", "Al": "6 O (2 at 1.89, 2 at 1.91 and 2 at 1.94 Å) [AlO₆ octahedron, angles 75 to 99°]", "Cr": "6 O (2 at 1.90, 2 at 1.92 and 2 at 1.93 Å) [CrO₆ octahedron, angles 73 to 100°]", "O1": "1 Al at 1.89 Å, 1 Cr at 1.93 Å and 1 Bi at 2.07 Å", "O2": "1 Cr at 1.90 Å, 1 Al at 1.94 Å and 1 Bi at 2.11 Å", "O3": "1 Al at 1.91 Å, 1 Cr at 1.92 Å and 1 Bi at 2.10 Å"}, "shortest_distances_of_other_pairs_Å": {"Bi–Cr": 3.03, "Al–Cr": 3.05, "Bi–Al": 3.06}, "lowest_mixture_of_other_formulas": [{"formula": "Bi2Cr4O15", "space_group": "P-1", "share_of_atoms": 0.467, "formation_energy_eV_per_atom": -1.683}, {"formula": "Al2O3", "space_group": "R-3c", "share_of_atoms": 0.278, "formation_energy_eV_per_atom": -3.308, "structure_is_from": "the Materials Project"}, {"formula": "Bi6Cr2O15", "space_group": "Ccc2", "share_of_atoms": 0.256, "formation_energy_eV_per_atom": -1.559, "structure_is_from": "the Materials Project"}], "energy_above_that_mixture_meV_per_atom": 158}, "structure": {"cell": {"a": 4.56, "c": 9.142}, "sites": [["Bi", "2a", 0, 0, 0], ["Al", "2a", 0, 0, 0.3347], ["Cr", "2a", 0, 0, 0.6682], ["O", "4c", 0.1783, 0.1783, 0.4993], ["O", "4c", 0.206, 0.206, 0.1798], ["O", "4c", 0.2043, 0.2043, 0.8205]], "relaxed_in": "r²SCAN", "before_relaxation": {"source": "a calculated one from the Alexandria database", "space_group": "P4_2nm", "cell": {"a": 4.635, "c": 9.282}, "sites": [["Bi", "2a", 0, 0, 0], ["Al", "2a", 0, 0, 0.3348], ["Cr", "2a", 0, 0, 0.6682], ["O", "4c", 0.1769, 0.1769, 0.4983], ["O", "4c", 0.2041, 0.2041, 0.181], ["O", "4c", 0.2053, 0.2053, 0.8209]]}}, "notes_on_the_results": {"notes": ["Through its 6 O, Bi shares edges with 1 Al and 1 Cr, and corners with 4 Al and 4 Cr. Through its 6 O, Al shares edges with 1 Bi and 1 Cr, and corners with 4 Bi and 4 Cr. Through its 6 O, Cr shares edges with 1 Bi and 1 Al, and corners with 4 Bi and 4 Al.", "The formation energy is relative to rhombohedral Bi, fcc Al, antiferromagnetic bcc Cr and O₂ molecules.", "Spin–orbit coupling changes the gap by at most a third, and on average narrows the direct gaps by under a third of the least one, so the bands are taken not to be inverted by it. Its band edges weren't searched for again with spin–orbit coupling, so its gap with that may be too wide.", "Without a U, the gap in r²SCAN of a compound with moments on an open d shell can be several times too narrow."]}, "run_times": {"relaxation_and_ground_state": ["The learned potential PET-OMat, first guess at the structure, which DFT may not use (18 atoms): 8 s on 4 vCPUs (Intel Xeon).", "r²SCAN single point, 10 runs (18 atoms): from 10 s (100 k-points, light settings) to 31 s (192 k-points, spin-polarised) on 4 vCPUs (AMD EPYC), summing to 3.5 min.", "r²SCAN single point, 13 runs (spin-polarised): from 10 s (36 atoms, 75 k-points, light settings) to 26 s (36 atoms, 100 k-points) on 16 vCPUs (AMD EPYC), summing to 3.2 min.", "r²SCAN relaxation, 5 runs: from 9 s (18 atoms, 192 k-points, 3 steps) to 30 s (36 atoms, 64 k-points, spin-polarised, 4 steps) on 16 vCPUs (AMD EPYC), summing to 94 s.", "r²SCAN relaxation (18 atoms, 100 k-points, 8 steps): 25 s on 4 vCPUs (AMD EPYC).", "r²SCAN single point with band energies, 4 runs (36 atoms, spin-polarised): from 15 s (32 k-points, bands at 13 k-points) to 35 s (100 k-points, bands at 39 k-points) on 16 vCPUs (AMD EPYC), summing to 1.8 min.", "r²SCAN+SOC single point with band energies (36 atoms, 32 k-points, bands at 13 k-points): 34 s on 16 vCPUs (AMD EPYC).", "Together these used 2.2 vCPU-hours."]}}